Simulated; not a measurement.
{"formula": "CoSi", "space_group": "P2_13", "property": "the elastic constants, and the bulk, shear and Young's moduli", "method": {"name": "small strains, starting from the crystal as relaxed in optB86b-vdW", "program": "VASP 6.6.1", "run_in": "optB86b-vdW", "as_run": ["VASP strained the relaxed crystal, in optB86b-vdW."], "in_general": "The cell is strained slightly along each independent direction, its atoms are relaxed, and the elastic constants are read from the stresses, in the ground state's own method and magnetic order. The moduli are Hill's means for a dense polycrystal at 0 K. They say how a perfect crystal gives at first, and nothing of when it yields or breaks. Our DFT code, VASP or ABINIT gives the forces and stresses, and our own scripts fit the constants to them. Outside our DFT code they also relax the atoms, and they correct VASP's stress for its cutoff."}, "notes": ["VASP strained the relaxed crystal, in optB86b-vdW."], "structure": {"cell": {"a": 4.416}, "sites": [["Co", "4a", 0.1048, 0.1048, 0.1048], ["Si", "4a", 0.407, 0.407, 0.407]], "relaxed_in": "optB86b-vdW", "starting_structure": "a measured one from the Crystallography Open Database"}, "values": {"bulk_modulus_in_GPa": 225, "shear_modulus_in_GPa": 118, "Young's_modulus_in_GPa": 301}, "notes_on_the_results": {"notes": ["Elastic constants in GPa (atoms relaxed under strains of about 2%): C₁₁ = 375, C₁₂ = 150, C₄₄ = 122.", "A polycrystal, by Hill's mean: bulk modulus 225 GPa, shear modulus 118 GPa, Young's modulus 301 GPa, Poisson's ratio 0.28."]}, "run_times": {"this_calculation": ["The learned potential PET-OMat, finite-difference Hessian to precondition DFT's relaxation, 2 runs (8 atoms): 11 to 12 s each on 4 vCPUs (AMD EPYC).", "VASP, optB86b-vdW relaxation in a fixed cell for the elastic constants, 2 runs (8 atoms, 15×15×15 k-mesh, 3 steps): 31 to 33 min each on 16 vCPUs.", "Together these used 17 vCPU-hours."]}}